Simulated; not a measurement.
{"formula": "BaYCuTe2S", "space_group": "Cmcm", "property": "spin–orbit splittings at the band edges", "method": {"name": "r²SCAN with spin–orbit coupling", "program": "dft", "known_error": "In our tests on 11 semiconductors with no atom heavier than tellurium, r²SCAN's split-off energies were typically 5% under the measured ones (in Carrier and Wei, arXiv:cond-mat/0403409), while its gaps are usually too narrow, and its spin splittings have had only one test against measurement (Sakano et al., arXiv:1205.3005)."}, "notes": ["The bands, and so the gap, were made self-consistent with spin–orbit coupling, with no atom moved.", "The crystal has an inversion, which with time reversal keeps every level twofold, so no band's spins are split.", "Coordinates of k are in the reciprocal axes of the conventional cell.", "The remaining notes are on the crystal's structure and ground state.", "r²SCAN+rVV10 puts Cu's and Ag's filled d levels too high, so such a compound's gap is typically 0.6 to 1.1 eV too narrow, and can close.", "With spin–orbit coupling a gap in r²SCAN+rVV10 is usually too narrow, so it needn't be nearer the real one than the gap without."], "caution": "Some of these results are doubtful; see the notes after them.", "values": {"r²SCAN_gap_without_the_coupling_eV": 0.8, "r²SCAN_gap_with_the_coupling_eV": 0.68, "valence_top_at": "Γ", "conduction_bottom_at": "zone-boundary point k = (0, 1, 0)", "valence_spin_splitting_meV": 0, "valence_spin_splitting_coefficient_α_eV_Å": 0, "conduction_spin_splitting_meV": 0, "conduction_spin_splitting_coefficient_α_eV_Å": 0}, "structure": {"cell": {"a": 4.253, "b": 14.665, "c": 10.612}, "sites": [["Ba", "4c", 0, 0.2783, 0.25], ["Y", "4a", 0, 0, 0], ["Cu", "4c", 0, 0.5241, 0.25], ["Te", "8f", 0, 0.3586, 0.5625], ["S", "4c", 0, 0.9431, 0.25]], "relaxed_in": "r²SCAN+rVV10", "starting_structure": "a calculated one from the Open Quantum Materials Database"}, "ground_state": {"method": "r²SCAN+rVV10", "program": "dft", "energy_above_hull_meV_per_atom": 13, "magnetic_order": "none"}, "notes_on_the_results": {"notes": ["Without the coupling, the valence edge at Γ has three levels within 189 meV. With it, the second pair of levels there lies 123 meV lower than the first, and the third 322 meV lower. The closest fit to one threefold level has a split-off energy of 224 meV. That doesn't count as a value, since without the coupling another level lies only 121 meV beyond them, and may be among those pairs.", "Without the coupling, the conduction edge isn't a threefold level that lies clear of the other bands, so it gets no split-off energy."]}, "run_times": {"this_property": ["r²SCAN single point, 2 runs (12 atoms): 11 s (48 k-points) and 18 s (120 k-points) on 4 vCPUs (AMD EPYC).", "r²SCAN single point with band energies (12 atoms, 80 k-points, bands at 99 k-points): 16 s on 16 vCPUs (AMD EPYC).", "r²SCAN single point with band energies (12 atoms, 80 k-points, bands at 8 k-points): 15 s on 4 vCPUs (AMD EPYC).", "r²SCAN+SOC single point with band energies (12 atoms, 81 k-points, with a search for the band edges over many further k-points): 25 s on 16 vCPUs (AMD EPYC).", "Together these used 14 vCPU-minutes."]}}